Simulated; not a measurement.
{"formula": "PbS", "space_group": "Fm-3m", "property": "a dopant's or impurity's charge states, levels and formation energy", "of": {"defect": "As on Pb's site"}, "series": ["Guests on Pb's site in PbS (Fm-3m)", "As on Pb's site in different crystals"], "results": {"r²SCAN+rVV10": {"method": {"name": "r²SCAN+rVV10 supercell at one k-point, searched from several starting structures in PBEsol, corrected for its size, and set against HSE06's band edges, with the energies of the states that are stable or nearly so from a larger supercell of 128 atoms at four k-points", "program": "VASP 6.6.1 for the supercells and the alignment of the band edges, and our DFT code for the host's permittivities, gap in HSE06 and competing phases, with our own scripts for the search, the relaxations and the size correction", "known_error": "As it's run here, 16 levels of single donors were 0.12 eV from measured ones on average, or 39% of their mean depth. It gave no value for 4 more, which may be the harder ones. For impurities of all sorts it missed our pass mark in Ge, since it lacked over a fifth of the levels and it often mistook the change from one guest to another: 29 levels were 24% of the gap off on average, and mostly too high. The tests of the method as it's run here weren't blind: the calculation, and our rules for which values count, were refined after results on those cases had been seen, though nothing was fitted to them. With earlier builds and no larger supercell, a blind test missed our pass mark on 20 donors, whose depths were 0.15 eV from measured ones on average (75% of the mean depth). Formation energies were checked only for 8 interstitial 3d metals in Si, and were 0.43 eV (16%) from measured ones on average, and mostly too low.", "formation_energies": "They are VASP's, all lowered by 0.03 eV, which is our DFT code's difference from it on single points at a charge of +1, each with its own elements. That is because VASP's PAW files here are lighter."}, "values": {"host_band_gap_in_HSE06_eV": 0.8, "stable_charges": [1, 0], "transition_levels": [{"charges": "+1/0", "rests_on": "a hydrogen-like model with r²SCAN's band mass", "above_valence_band_eV": 0.8, "below_conduction_band_eV": 0.0, "kind": "shallow donor"}], "formation_energy_with_fermi_level_at_valence_band_top_eV": {"+1": 0.27, "0": 1.08, "-1": 2.23}, "formation_energy_with_fermi_level_in_mid_gap_eV": 0.68, "growth_for_these_energies": {"favours_the_defect": "most", "chemical_potentials_from_elements_at_0_K_eV": {"As": 0.0, "Pb": -1.0}, "in_equilibrium_with": ["elemental As", "solid Pb₂As₂S₅ from the Materials Project"]}}, "bader_charges": {"method": "Bader's partition of r²SCAN+rVV10's density in our DFT code, on VASP's structures and spins, in units of e. They are usually much smaller than formal charges.", "by_the_cell's_charge": {"+1": {"guest": 0.9, "atom_that_it_replaces": 1.06, "nearest_neighbours": [{"element": "S", "count": 3, "mean_charge": -0.89, "in_the_perfect_crystal": -1.06}]}}}, "second_code": {"method": "Our DFT code repeated the stable states in r²SCAN+rVV10 as single points on VASP's structures and spins, with its own PAW files and its own energies of the elements. It then searched each for a lower electronic state, with the spin free and the atoms held. The structures, the band edges, any change in a larger supercell and any hydrogen-like estimate are taken from the first calculation, so those aren't checked.", "formation_energy_from_the_elements_in_mid_gap": {"VASP_eV": 1.7, "dft_eV": 1.67, "difference_as_percent": -1.5}, "search_by_charge": {"+1": "It found no state more than 0.05 eV lower."}}}, "HSE06": {"method": {"name": "HSE06 supercell at one k-point, with the atoms relaxed from where r²SCAN+rVV10 left them after a search in PBEsol, and corrected for its size, with r²SCAN+rVV10's changes of energy in a larger supercell of 128 atoms at four k-points", "program": "Our DFT code, after the semilocal runs in VASP 6.6.1, with our own scripts for the search, the relaxations and the size correction", "known_error": "As it's run here, 19 levels of single donors were 0.10 eV from measured ones on average, or 32% of their mean depth. It gave no value for 1 more, which may be the harder ones. For impurities of all sorts it missed our pass mark in Ge, since it lacked over a fifth of the levels and it often mistook the change from one guest to another: 30 levels were 24% of the gap off on average, and mostly too high. The tests of the method as it's run here weren't blind: the calculation, and our rules for which values count, were refined after results on those cases had been seen, though nothing was fitted to them. With an earlier build of VASP, no larger supercell and the atoms held, a blind test missed our pass mark on 20 donors, whose depths were 0.13 eV from measured ones on average (59% of the mean depth)."}, "values": {"host_band_gap_eV": 0.8, "stable_charges": [1, 0], "transition_levels": [{"charges": "+1/0", "rests_on": "a hydrogen-like model with r²SCAN's band mass", "above_valence_band_eV": 0.8, "below_conduction_band_eV": 0.0, "kind": "shallow donor"}]}}, "DD-RSH-CAM": {"method": {"name": "DD-RSH-CAM supercell at one k-point, with the atoms relaxed from where r²SCAN+rVV10 left them after a search in PBEsol, and corrected for its size, with r²SCAN+rVV10's changes of energy in a larger supercell of 128 atoms at four k-points", "program": "Our DFT code, after the semilocal runs in VASP 6.6.1, with our own scripts for the search, the relaxations and the size correction", "known_error": "As it's run here, 20 levels of single donors were 0.15 eV from measured ones on average, or 50% of their mean depth, and mostly too deep. For impurities of all sorts it missed our pass mark in Ge, since it lacked over a fifth of the levels and it often mistook the change from one guest to another: 30 levels were 23% of the gap off on average, and mostly too high. The tests of the method as it's run here weren't blind: the calculation, and our rules for which values count, were refined after results on those cases had been seen, though nothing was fitted to them. With an earlier build of VASP, no larger supercell and the atoms held, a blind test missed our pass mark on 17 donors, whose depths were 0.19 eV from measured ones on average (79% of the mean depth)."}, "values": {"host_band_gap_eV": 0.59, "stable_charges": [1, 0], "transition_levels": [{"charges": "+1/0", "rests_on": "a hydrogen-like model with r²SCAN's band mass", "above_valence_band_eV": 0.59, "below_conduction_band_eV": 0.0, "kind": "shallow donor"}]}}}, "agreement": "The functionals r²SCAN+rVV10, HSE06 and DD-RSH-CAM agree that this defect can turn positive (a donor level), and that it is stable at a charge of +1 and 0. A level counts here however deep it is, and needn't dope the crystal. The one level that can be compared is (+1/0): r²SCAN+rVV10, HSE06 and DD-RSH-CAM make it shallow by the same hydrogen-like model, and differ by under 1% of the gap. These results aren't independent: the hybrids start from r²SCAN+rVV10's structures and spins, or from each other's, and try no other charge, and r²SCAN+rVV10 takes HSE06's band edges.", "formation_energy_from_the_elements_in_mid_gap": {"about": "The guest comes from its element at 0 K, and any atom that it replaces returns to its own, so no compound limits their chemical potentials. The Fermi level is in the middle of HSE06's gap, and each method has its own lowest charge there. The elements have r²SCAN's structures and magnetic orders in each method, but for weak moments and moves worth under 0.05 eV, and any change that r²SCAN found in a larger supercell is added in each. Unless it's noted otherwise, the r²SCAN and rev-vdW-DF2 values are VASP's, shifted by our DFT code's difference from it on single points in r²SCAN. The HSE06 value comes from the same code and supercells as its levels, with no dispersion forces. The rev-vdW-DF2 value comes from single points in VASP on r²SCAN's structures and spins, at each charge within 0.5 eV of the lowest in r²SCAN. HSE06's and rev-vdW-DF2's formation energies haven't been checked against measurements.", "r²SCAN+rVV10": {"program": "VASP, shifted towards our DFT code", "charge": 1, "energy_eV": 1.67}, "HSE06": {"program": "our DFT code", "charge": 1, "energy_eV": 1.4, "by_charge_with_fermi_level_at_valence_band_top_eV": {"+1": 1.0}}, "rev-vdW-DF2": {"program": "VASP, shifted towards our DFT code", "charge": 1, "energy_eV": 1.5}, "agreement": {"on_the_sign": "they agree", "spread_eV": 0.27, "spread_as_percent_of_the_mean_size": 18}}, "explaining_quantities": {"about": "These are for the first supercell, and the charges that came out stable, except those whose energy is only an estimate. Each functional relaxes from the last one's structure, and stops once it's predicted to gain under 8 meV more (16 in r²SCAN, after its first step), so distances may be a few hundredths of an Å off its own minimum, or still the last one's. One k-point can split bonds that should be equal, by as much as 6% for a soft centre in a narrow gap, and so a splitting of that size doesn't show a real distortion. A guest's move off its site may be false too. Orbitals are Kohn–Sham ones at the supercell's one k-point, which misses the band edges, and count from that functional's own valence-band top with no correction for the cell's charge, so they aren't transition levels. The nearest atoms needn't all be bonded.", "host_band_edges_on_r²SCAN+rVV10's_structure_with_the_mean_potentials_aligned": {"r²SCAN+rVV10": {"valence_band_top_eV": 0.0, "conduction_band_bottom_eV": 0.6}, "HSE06": {"valence_band_top_eV": -0.15, "conduction_band_bottom_eV": 0.66}}, "host_static_permittivity_in_r²SCAN_principal_values": [217.1, 217.1, 217.1], "r²SCAN+rVV10": {"moments_and_shares": "within VASP's atomic spheres", "nearest_atoms_of_the_replaced_atom_Å": {"S": [2.97, 2.97, 2.97, 2.97, 2.97, 2.97]}, "by_charge": {"+1": {"nearest_atoms_Å": {"S": [2.3, 2.32, 2.32, 3.36, 3.38, 3.39]}, "guest_off_its_site_Å": 0.45, "largest_move_of_a_host_atom_Å": 0.47, "the_cell's_moment_μB": 0, "highest_filled_orbital": {"eV": -0.45, "percent_on_the_guest": 0}, "lowest_empty_orbital": {"eV": 0.86, "percent_on_the_guest": 8}}}}, "HSE06": {"moments_and_shares": "Hirshfeld's and Voronoi's, in our DFT code", "nearest_atoms_of_the_replaced_atom_Å": {"S": [2.97, 2.97, 2.97, 2.97, 2.97, 2.97]}, "by_charge": {"+1": {"nearest_atoms_Å": {"S": [2.29, 2.3, 2.3, 3.43, 3.44, 3.44]}, "guest_off_its_site_Å": 0.47, "largest_move_of_a_host_atom_Å": 0.49, "the_cell's_moment_μB": 0, "highest_filled_orbital": {"eV": -0.5, "percent_on_the_guest": 1}, "lowest_empty_orbital": {"eV": 1.15, "percent_on_the_guest": 4}}}}, "DD-RSH-CAM": {"moments_and_shares": "Hirshfeld's and Voronoi's, in our DFT code", "nearest_atoms_of_the_replaced_atom_Å": {"S": [2.97, 2.97, 2.97, 2.97, 2.97, 2.97]}, "by_charge": {"+1": {"nearest_atoms_Å": {"S": [2.29, 2.3, 2.31, 3.41, 3.44, 3.44]}, "guest_off_its_site_Å": 0.47, "largest_move_of_a_host_atom_Å": 0.49, "the_cell's_moment_μB": 0, "highest_filled_orbital": {"eV": -0.54, "percent_on_the_guest": 1}, "lowest_empty_orbital": {"eV": 0.96, "percent_on_the_guest": 4}}}}}, "structure": {"host": {"relaxed_in": "r²SCAN+rVV10", "relaxed_by": "our DFT code", "cell": {"a": 5.942}, "sites": [["Pb", "4a", 0, 0, 0], ["S", "4b", 0.5, 0.5, 0.5]], "starting_structure": "a measured one from the Crystallography Open Database"}, "defect_in_r²SCAN+rVV10": {"supercell_vectors_Å": [[8.913, 0.0, -8.913], [0.0, 8.913, -8.913], [8.913, 8.913, 0.0]], "the_16_nearest_atoms_from_the_guest_by_charge_Å": {"+1": [["S", -0.28, 2.27, -0.28], ["S", 2.3, -0.17, -0.26], ["S", -0.25, -0.17, 2.3], ["S", -0.33, -3.33, -0.33], ["S", -3.36, -0.23, -0.31], ["S", -0.3, -0.23, -3.37], ["Pb", -0.22, 2.83, 2.78], ["Pb", 2.81, -0.21, 2.81], ["Pb", 2.79, 2.84, -0.23], ["Pb", -0.23, -3.22, 2.7], ["Pb", 2.71, -3.22, -0.23], ["Pb", -3.23, -0.22, 2.71], ["Pb", 2.72, -0.22, -3.24], ["Pb", -3.25, 2.71, -0.24], ["Pb", -0.24, 2.71, -3.26], ["Pb", -3.14, -0.23, -3.15]]}}}, "notes": {"on all the methods": ["Charges from +3 to −1 were calculated, in a supercell of 54 atoms whose images lie 12.6 Å apart. There, at one mean-value k-point, away from Γ, VASP relaxed 44 defect structures with PBEsol, and then, with r²SCAN+rVV10, the best at each charge that the defect held. A relaxation stops, often at its first step in the second functional, once it is predicted to gain under 4 meV more in the first or 8 meV in the second (16 after its first step), and that gain is counted. One that runs out of steps may have up to 50 meV left. The size correction (after Kumagai and Oba) uses a static permittivity of over 200. Of the structures in PBEsol, 24 began from random distortions, at charges of +1 and −1, and eight of these came to no usable end. Where PBEsol left other forms near the best there, the lowest few were relaxed in r²SCAN+rVV10 too. Last, one in PBEsol began from the best structure of a nearby charge. That stage, with its finds carried to nearby charges, lowered the first supercell's own state by 0.24 eV at −1. Since the first supercell's size can decide between close structures, two more of them, at charges of +1 and −1, were relaxed in r²SCAN+rVV10 in a larger one too. No clearly lower state came of that. Its best at +3 was so far from stable in PBEsol that it was taken no further.", "Only the nearest neighbours are listed, so longer bonds may be left out.", "Every value leaves out spin–orbit coupling, which in r²SCAN+rVV10 narrows the host's gap by 0.48 eV (82%).", "The host was relaxed with its symmetry kept. On a coarser k-mesh that both codes took, VASP's gap with the supercell's PAW files differs from our DFT code's in HSE06 by +0.011 eV (+1.4%), and in DD-RSH-CAM by +0.051 eV (+8.7%). The conduction-band bottom is set by our DFT code's gap, so depths below it from VASP's cells would change by as much against VASP's own.", "DD-RSH-CAM's share of exact exchange comes from the electronic permittivity in r²SCAN, and wasn't made self-consistent. Fitted to the screening in the random-phase approximation on r²SCAN's bands, its inverse range is 1.22 Å⁻¹.", "Spin–orbit coupling closes the host's gap in r²SCAN, or nearly does, and may invert its bands, so that gap's change may understate how far the edges move.", "The search can still miss a lower structure. In 91 settled defects of a random sample, twelve further random starting structures at each charge that they held lowered the least energy at some Fermi level by over 0.1 eV in 11, in r²SCAN's first supercell. The median of those falls was 0.4 eV (17% of the gap), and the largest 1.9 eV. Counting unstable charges too, 27 of 424 states fell by over 0.1 eV. This record's values include no such further random structures.", "At a charge of −1, the stage with random starts replaced the search's earlier state, for a gain of under 0.5 eV. That earlier state may not have gone on to any larger supercell or hybrid, where it could be the lower. ", "To scale any error here, 0.1 eV is 12% of this crystal's gap in HSE06. The tests and other runs of ours that the methods' notes cite mostly used earlier builds of the programs."], "on r²SCAN+rVV10": ["Aligned by the mean electrostatic potential, HSE06's valence-band top lies 0.15 eV below r²SCAN+rVV10's, and its conduction-band bottom 0.06 eV above r²SCAN+rVV10's, whose gap is 0.60 eV with the supercell's settings. Unless it is said below, a deep level stays put while those edges move, so its depth changes by that edge's shift.", "With r²SCAN+rVV10, VASP also relaxed the states that are stable or nearly so in a larger supercell, of 128 atoms whose images lie 16.8 Å apart, and corrected them likewise. That changed their energies by +0.21 eV at +1 and +0.36 eV at −1. In that cell they and the perfect crystal were last relaxed with four k-points in place of one, which by itself changed their energies by up to 0.07 eV. The results include those changes, while the structures are the first cell's. Any other charge takes the change of the nearest one that was repeated. Counting from the valence-band top, the first cell alone gave (+1/0) shallow, under 0.01 eV from the conduction-band bottom by a hydrogen-like model. A still larger cell might move the formation energy by up to as much again, either way.", "The level (+1/0) is shallow: no deeper state of its electron was found by a search that began in PBEsol, and a hydrogen-like model with a calculated band mass of 0.19 free-electron masses binds it by under 0.01 eV. No negative state was found to be stable in the gap (though the crossing (+1/−1) lies only 0.18 eV inside the conduction band).", "At a charge of +1, it has 3 S at 2.32 Å, where Pb had 6 S at 2.97 Å (of which 3 S are now 3.38 Å away), and lies 0.5 Å off the site.", "At a charge of −1 it or the atoms near it can rearrange, but the best such structure that was found misses being stable by 0.35 eV where it comes nearest: it has 3 S at 2.31 to 2.94 Å, where Pb had 6 S at 2.97 Å (of which 3 S are now 3.62 to 3.93 Å away), and lies 1.0 Å off the site.", "The chemical potentials rest on energies at 0 K in r²SCAN+rVV10, by our DFT code, of the elements, the host and any competing phases, each relaxed within its symmetry and searched for lower magnetic states in small cells. Those phases were picked from lists of known and predicted crystals by earlier calculations and learned potentials' estimates, so one may have been missed. Unmeasured cells that seem to be only the host with a little of the guest weren't counted."], "on HSE06": ["Our DFT code then relaxed the perfect cell and three of the defect's structures in HSE06, on the same lattice but without dispersion forces. The perfect cell's atoms hardly moved. The valence-band top is the perfect cell's highest level, moved by HSE06's step from its k-point to the true top, and the gap of 0.8 eV is HSE06's by our DFT code.", "At each structure's end our DFT code searched for a lower electronic state, with the net spin free. The atoms were held in that search, so it can miss a state that is lower only once they have moved. For the states that count it found none more than 0.03 eV lower.", "With r²SCAN+rVV10, VASP also relaxed the states that are stable or nearly so in a larger supercell, of 128 atoms whose images lie 16.8 Å apart, and corrected them likewise. That changed their energies by +0.21 eV at +1 and +0.36 eV at −1. In that cell they and the perfect crystal were last relaxed with four k-points in place of one, which by itself changed their energies by up to 0.07 eV. HSE06 wasn't run in that cell, and its energies at those charges are given the same changes. Any other charge takes the change of the nearest one that was repeated.", "As the Fermi level rises through the gap, the defect's charge goes from +1 to 0. (+1/0) is shallow: no deeper state of its electron was found, and a hydrogen-like model with a calculated band mass of 0.19 free-electron masses binds it by under 0.01 eV. No negative state was found to be stable in the gap (though the crossing (+1/−1) lies only 0.22 eV inside the conduction band).", "Counting from the valence-band top, the study from r²SCAN+rVV10's energies, in the same gap, has (+1/0) shallow, under 0.01 eV from the conduction-band bottom by a hydrogen-like model.", "At a charge of +1, it has 3 S at 2.30 Å, where Pb had 6 S at 2.97 Å (of which 3 S are now 3.44 Å away), and lies 0.5 Å off the site.", "At a charge of −1 it can rearrange, but the best such structure that was found misses being stable by 0.44 eV where it comes nearest: it has 3 S at 2.30 to 3.01 Å, where Pb had 6 S at 2.97 Å (of which 3 S are now 3.63 to 3.99 Å away), and lies 1.0 Å off the site.", "In HSE06 some of the charge is in a band at a charge of 0, so that state is left out.", "The defect's own relaxation in HSE06 gained 0.02 eV at +1 and 0.04 eV at −1.", "These further numbers aren't settled. A state at a charge of 0 isn't counted, since some of the charge is in a band. If it is counted, then by HSE06's own states, at +1, 0 and −1, (+1/0) lies 0.26 eV inside the conduction band. The energy of so spread an electron depends on the cell. At its one k-point, the perfect crystal's lowest empty level lies 0.35 eV above the conduction-band bottom, and the electron gains up to 0.09 eV by exchange with itself.", "A shallow level's depth isn't the hybrid's own, since the model takes the mass and permittivity that the study in r²SCAN used."], "on DD-RSH-CAM": ["Our DFT code then relaxed the perfect cell and three of the defect's structures in DD-RSH-CAM, on the same lattice but without dispersion forces. The perfect cell's atoms hardly moved. The valence-band top is the perfect cell's highest level, moved by DD-RSH-CAM's step from its k-point to the true top, and the gap of 0.6 eV is DD-RSH-CAM's by our DFT code. DD-RSH-CAM's share of exact exchange falls from 100% at short range to 7% at long range, which is the inverse of the crystal's electronic permittivity, and is half way between at 0.4 Å.", "At each structure's end our DFT code searched for a lower electronic state, with the net spin free. The atoms were held in that search, so it can miss a state that is lower only once they have moved. For the states that count it found none more than 0.03 eV lower.", "With r²SCAN+rVV10, VASP also relaxed the states that are stable or nearly so in a larger supercell, of 128 atoms whose images lie 16.8 Å apart, and corrected them likewise. That changed their energies by +0.21 eV at +1 and +0.36 eV at −1. In that cell they and the perfect crystal were last relaxed with four k-points in place of one, which by itself changed their energies by up to 0.07 eV. DD-RSH-CAM wasn't run in that cell, and its energies at those charges are given the same changes. Any other charge takes the change of the nearest one that was repeated.", "As the Fermi level rises through the gap, the defect's charge goes from +1 to 0. (+1/0) is shallow: no deeper state of its electron was found, and a hydrogen-like model with a calculated band mass of 0.19 free-electron masses binds it by under 0.01 eV. No negative state was found to be stable in the gap (though the crossing (+1/−1) lies only 0.30 eV inside the conduction band).", "Counting from the valence-band top, the study from r²SCAN+rVV10's energies, in HSE06's gap of 0.8 eV, has (+1/0) shallow, under 0.01 eV from the conduction-band bottom by a hydrogen-like model.", "At a charge of +1, it has 3 S at 2.30 Å, where Pb had 6 S at 2.97 Å (of which 3 S are now 3.43 Å away), and lies 0.5 Å off the site.", "At a charge of −1 it can rearrange, but the best such structure that was found misses being stable by 0.60 eV where it comes nearest: it has 3 S at 2.29 to 2.94 Å, where Pb had 6 S at 2.97 Å (of which 3 S are now 3.62 to 3.95 Å away), and lies 1.0 Å off the site.", "In DD-RSH-CAM some of the charge is in a band at a charge of 0, so that state is left out.", "The defect's own relaxation in DD-RSH-CAM gained 0.02 eV at +1 and 0.03 eV at −1.", "These further numbers aren't settled. A state at a charge of 0 isn't counted, since some of the charge is in a band. If it is counted, then by DD-RSH-CAM's own states, at +1, 0 and −1, (+1/0) lies 0.27 eV inside the conduction band. The energy of so spread an electron depends on the cell. At its one k-point, the perfect crystal's lowest empty level lies 0.37 eV above the conduction-band bottom, and the electron gains up to 0.12 eV by exchange with itself.", "A shallow level's depth isn't the hybrid's own, since the model takes the mass and permittivity that the study in r²SCAN used."]}, "run_times": ["HSE06 single point, with a search for lower states, in our DFT code (54 atoms): 236 s on 8 vCPUs (AMD EPYC).", "HSE06 relaxation, with a search for lower states, in our DFT code, 4 runs (54 atoms): 85 to 935 s each on 8 vCPUs (AMD EPYC, Intel Xeon).", "HSE06 band edges of the host in our DFT code (2 atoms): 5 s on 16 vCPUs (AMD EPYC).", "DD-RSH-CAM single point, with a search for lower states, in our DFT code (54 atoms): 211 s on 8 vCPUs (AMD EPYC).", "DD-RSH-CAM relaxation, with a search for lower states, in our DFT code, 4 runs (54 atoms): 161 to 1,150 s each on 8 vCPUs (AMD EPYC, Intel Xeon).", "DD-RSH-CAM band edges of the host in our DFT code (2 atoms): 6 s on 16 vCPUs (AMD EPYC).", "HSE06 single point of a reference in our DFT code, 2 runs (1 to 2 atoms): 15 to 28 s each on 8 vCPUs (AMD EPYC).", "r²SCAN+rVV10 single point, with a search for lower states, in our DFT code, 2 runs (54 atoms): 41 to 178 s each on 8 vCPUs (AMD EPYC, Intel Xeon).", "r²SCAN+rVV10 single point of a reference in our DFT code, 2 runs (1 to 2 atoms): 3 to 8 s each on 8 vCPUs (AMD EPYC, Intel Xeon)."]}